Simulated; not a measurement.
{"property": "core-level binding energies and their shifts (XPS)", "surface": "bare Mo(110)", "species": "MoO2Cl2 (dichlorodioxomolybdenum), after a reaction on the surface. It is split into ClMo (bonded to the surface's Mo), 2 × O (bonded to the surface's Mo) and Cl (bonded to the surface's Mo). Within the adsorbate 2 Mo–O and 1 Mo–Cl bonds opened.", "structure_from": "r²SCAN+rVV10 in our DFT code relaxed it, after a search with a learned potential. That search was for the whole adsorbate and met this product on the way, so other products may lie lower, and the barrier to it wasn't calculated. In that functional it lies at -5.89 eV from the clean slab and the free adsorbate.", "series": ["Core levels of the products of the adsorption of compounds of Mo on bare Mo(110), changing the ligands", "Core levels of the products of the adsorption of MoO2Cl2 on the close-packed faces of bare metals, changing the metal", "Core levels of the products of the adsorption of MoO2Cl2 on the metals, nitrides and oxides that meet in selective deposition, changing the surface"], "slab": "The slab was cut from the bulk crystal, with 4 atomic layers. The lowest 2 are held at the bulk's places. Here its cell has 65 Mo, 2 O and 2 Cl in all, on 1.12 nm², which makes 0.89 of the added species per nm².", "definition": "A binding energy is the energy that takes one electron out of that atom's core shell, with the other electrons relaxed and the nuclei held, as in the main line of an X-ray photoelectron spectrum (XPS). It counts from the Fermi level. For a shift from a gas, the clean face's work function is added. A shift is this line less the other, so that a positive one is a higher binding energy. Its initial-state part is the change in the depth of the shell's Kohn–Sham level without a hole, and its final-state part is the rest, which is negative where the hole is better screened. Satellites, multiplets and vibrations are left out.", "method": "Plane-wave PAW DFT in VASP 6.6.1, in r²SCAN, RPBE and PBEsol, all on that one structure, with a cutoff of 450 eV, real-space projectors, Gaussian smearing of 0.15 eV, a Γ-centred 3×3 mesh, and the Coulomb kernel cut off across the vacuum. The PAW files are Mo_sv, O and Cl_GW. Each energy is the difference of two self-consistent total energies, with and without the hole (ΔSCF). The hole is spherical and has no spin, and the rest of the core is frozen. The runs have no spin. The electron goes to the Fermi level. Our own classical correction, for a charge and its mirror image with the calculated dipole, takes out the repulsion of the hole's periodic images. Charges are Bader's, from critic2, and count the hole's own. They're only a rough guide to a shift, since a hole makes its atom's basin swell, and the border between two atoms of one element moves easily. So a species' gain of Bader electrons overstates what the hole draws from the slab, most of all where its atom is bonded to the surface. A bond here is a distance within about 0.4 Å of the sum of two covalent radii.", "scale": "The calculation gives only differences, so each functional is made to match one measured line of each element, which no shift depends on: Mo 3d5/2 at 227.9 eV from the Fermi level in molybdenum (as given by the X-Ray Data Booklet); Cl 2p3/2 at 207.39 eV in HCl gas (as given by Beach, 1985); O 1s at 539.9 eV in H2O gas (as given by Ozaki et al., 2016).", "known_errors": "Our lab check was on faces of metals, clean and with atoms or small molecules. r²SCAN missed 19 measured shifts of the substrate's own top atoms by 0.07 eV on average, or 20% of their mean size (RPBE by 0.06 eV and PBEsol by 0.06 eV), and by 0.1 at most, and had the right sign in 15 of the 15 of 0.2 eV or more. It missed 34 binding energies by 0.20 eV on average, or 0.05% (RPBE by 0.26 eV and PBEsol by 0.27 eV), and by 0.7 at most. In a change of those from one species or surface to another it missed by 0.29 eV, or 23% of the changes' mean size. That met our own marks. It had no case like this one, with such a species on this sort of substrate, so these values' errors may be larger. A transition metal's own line in a compound is less sure: r²SCAN missed 6 measured shifts of Ti, Cr, Fe and Co between gases by 0.45 eV on average, or 18% (HSE06 by 0.30 eV). On the molecules by which we chose the PAW files, r²SCAN's shifts differed on average from those of all-electron PySCF, whose whole core relaxes, by 0.17 eV for Mo (3%; 4 molecules; 0.04 eV in the final-state part alone), 0.09 eV for Cl (3%; 7 molecules; 0.03 eV in the final-state part alone) and 0.03 eV for O (2%; 8 molecules; 0.05 eV in the final-state part alone). In tests on Al, Cu or Ru, a line moved by 0.02 eV on average and 0.07 at most with the holes twice as far apart, at the same coverage (6 holes, in PBEsol); by 0.01 eV on average and 0.02 at most with a finer k-mesh (6 holes, in PBEsol); by 0.04 eV on average and 0.14 at most with a cutoff of 600 eV and exact projectors (6 holes, in r²SCAN). At the top of a tall species the holes' distance moved one by 0.11 eV. No thicker slab of a metal was tested. No shift of a surface species from a free molecule was checked against measurements, and such a one also has the error of the face's vacuum level. The lines are for this coverage, and include the field of the species in the other cells. In three PBEsol tests outside metals, a quarter of the coverage moved a line by 0.14 to 0.37 eV, or 14 to 27% of the species' change to the vacuum level. A line also depends on its structure: bonds 0.02 Å shorter moved one molecule's Hf 4f by 0.22 eV.", "substrate": {"about": "Its own lines are of a hole in a supercell of 64 atoms of the bulk crystal, at the slab's calculated lattice. The scales' crystals have lattices of their own, so even a pure metal's line can differ a little from the one that sets its scale.", "binding_energy_eV": {"Mo 3d5/2": {"r²SCAN": 227.9, "RPBE": 227.9, "PBEsol": 227.9}}, "clean_face's_work_function_eV": {"r²SCAN": 4.63, "RPBE": 4.45, "PBEsol": 4.74}, "work_function_with_the_species_in_r²SCAN_eV": 5.22}, "lines": [{"line": "Mo 3d5/2", "atom": "Mo1", "which_is": "Mo in ClMoO2, bonded to 2 O and Cl, and to 3 Mo of the surface", "atoms_like_it_with_itself": 1, "bond_lengths_ang": {"O": [2.14, 2.21], "Cl": [2.3], "surface Mo": [2.48, 2.48, 2.72]}, "height_over_the_clean_face's_outermost_heavy_atom_ang": 1.8, "binding_energy_eV": {"r²SCAN": 227.79, "RPBE": 227.77, "PBEsol": 227.79}, "shifts": [{"from": "the substrate's own line", "eV": {"r²SCAN": -0.1, "RPBE": -0.13, "PBEsol": -0.11}, "initial-state_part_in_r²SCAN_eV": 0.11, "final-state_part_in_r²SCAN_eV": -0.21}, {"from": "free MoO2Cl2's Mo bonded to 2 O and 2 Cl", "eV": {"r²SCAN": -7.19, "RPBE": -6.94, "PBEsol": -6.62}, "initial-state_part_in_r²SCAN_eV": -3.11, "final-state_part_in_r²SCAN_eV": -4.08}], "in_r²SCAN": {"bader_charge_without_and_with_the_hole_e": [0.92, 0.53], "species'_gain_of_bader_electrons_with_the_hole": 1.28, "correction_for_the_hole's_images_already_included_eV": 0.0}}, {"line": "Cl 2p3/2", "atom": "Cl2", "which_is": "Cl, bonded to 3 Mo of the surface", "atoms_like_it_with_itself": 1, "bond_lengths_ang": {"surface Mo": [2.52, 2.53, 2.57]}, "height_over_the_clean_face's_outermost_heavy_atom_ang": 2.0, "binding_energy_eV": {"r²SCAN": 199.33, "RPBE": 199.36, "PBEsol": 199.41}, "shifts": [{"from": "free MoO2Cl2's Cl bonded to Mo", "eV": {"r²SCAN": -2.58, "RPBE": -2.62, "PBEsol": -2.42}, "initial-state_part_in_r²SCAN_eV": 0.29, "final-state_part_in_r²SCAN_eV": -2.87}], "in_r²SCAN": {"bader_charge_without_and_with_the_hole_e": [-0.61, -0.1], "species'_gain_of_bader_electrons_with_the_hole": 0.55, "correction_for_the_hole's_images_already_included_eV": 0.0}}, {"line": "O 1s", "atom": "O3", "which_is": "O in ClMoO2, bonded to Mo, and to 3 Mo of the surface", "atoms_like_it_with_itself": 2, "bond_lengths_ang": {"Mo": [2.21], "surface Mo": [2.08, 2.08, 2.13]}, "height_over_the_clean_face's_outermost_heavy_atom_ang": 1.4, "binding_energy_eV": {"r²SCAN": 530.48, "RPBE": 530.59, "PBEsol": 530.83}, "shifts": [{"from": "free MoO2Cl2's O bonded to Mo", "eV": {"r²SCAN": -3.28, "RPBE": -3.22, "PBEsol": -2.89}, "initial-state_part_in_r²SCAN_eV": -0.37, "final-state_part_in_r²SCAN_eV": -2.91}], "in_r²SCAN": {"bader_charge_without_and_with_the_hole_e": [-1.13, -0.78], "species'_gain_of_bader_electrons_with_the_hole": 0.75, "range_of_the_like_atoms'_initial-state_shifts_from_this_one_eV": [0.0, 0.11], "correction_for_the_hole's_images_already_included_eV": 0.0}}, {"line": "Cl 2p3/2", "atom": "Cl4", "which_is": "Cl in ClMoO2, bonded to Mo", "atoms_like_it_with_itself": 1, "bond_lengths_ang": {"Mo": [2.3]}, "height_over_the_clean_face's_outermost_heavy_atom_ang": 4.1, "doubt": "The hole draws much of an electron from the slab, although it lies over 4 Å above the surface. That state may be weak in a spectrum, whose main line would then lie higher.", "binding_energy_eV": {"r²SCAN": 197.76, "RPBE": 197.85, "PBEsol": 197.84}, "shifts": [{"from": "free MoO2Cl2's Cl bonded to Mo", "eV": {"r²SCAN": -4.15, "RPBE": -4.13, "PBEsol": -3.99}, "initial-state_part_in_r²SCAN_eV": -1.79, "final-state_part_in_r²SCAN_eV": -2.36}], "in_r²SCAN": {"bader_charge_without_and_with_the_hole_e": [-0.56, 0.01], "species'_gain_of_bader_electrons_with_the_hole": 0.83, "correction_for_the_hole's_images_already_included_eV": -0.1}}, {"line": "Mo 3d5/2", "atom": "Mo5", "which_is": "surface Mo bonded to 10 Mo, and to O, Cl and Mo of the species", "atoms_like_it_with_itself": 1, "bond_lengths_ang": {"Mo": "2.67 to 3.23", "species O": [2.13], "species Cl": [2.52], "species Mo": [2.72]}, "height_over_the_clean_face's_outermost_heavy_atom_ang": 0.2, "binding_energy_eV": {"r²SCAN": 227.96, "RPBE": 227.94, "PBEsol": 227.94}, "shifts": [{"from": "the substrate's own line", "eV": {"r²SCAN": 0.06, "RPBE": 0.04, "PBEsol": 0.05}, "initial-state_part_in_r²SCAN_eV": 0.17, "final-state_part_in_r²SCAN_eV": -0.11}], "in_r²SCAN": {"bader_charge_without_and_with_the_hole_e": [0.48, 0.03], "correction_for_the_hole's_images_already_included_eV": 0.0}}, {"line": "Mo 3d5/2", "atom": "Mo6", "which_is": "surface Mo bonded to 10 Mo, and to O and Mo of the species", "atoms_like_it_with_itself": 2, "bond_lengths_ang": {"Mo": "2.62 to 3.30", "species O": [2.1], "species Mo": [2.48]}, "height_over_the_clean_face's_outermost_heavy_atom_ang": 0.0, "binding_energy_eV": {"r²SCAN": 227.65, "RPBE": 227.65, "PBEsol": 227.64}, "shifts": [{"from": "the substrate's own line", "eV": {"r²SCAN": -0.25, "RPBE": -0.25, "PBEsol": -0.26}, "initial-state_part_in_r²SCAN_eV": -0.27, "final-state_part_in_r²SCAN_eV": 0.02}], "in_r²SCAN": {"bader_charge_without_and_with_the_hole_e": [0.24, -0.22], "correction_for_the_hole's_images_already_included_eV": 0.0}}, {"line": "Mo 3d5/2", "atom": "Mo7", "which_is": "surface Mo bonded to 10 Mo, and to Cl of the species", "atoms_like_it_with_itself": 2, "bond_lengths_ang": {"Mo": "2.60 to 3.19", "species Cl": [2.57]}, "height_over_the_clean_face's_outermost_heavy_atom_ang": 0.0, "binding_energy_eV": {"r²SCAN": 227.65, "RPBE": 227.64, "PBEsol": 227.65}, "shifts": [{"from": "the substrate's own line", "eV": {"r²SCAN": -0.24, "RPBE": -0.26, "PBEsol": -0.25}, "initial-state_part_in_r²SCAN_eV": -0.09, "final-state_part_in_r²SCAN_eV": -0.15}], "in_r²SCAN": {"bader_charge_without_and_with_the_hole_e": [0.1, -0.33], "range_of_the_like_atoms'_initial-state_shifts_from_this_one_eV": [0.0, 0.07], "correction_for_the_hole's_images_already_included_eV": 0.0}}, {"line": "Mo 3d5/2", "atom": "Mo8", "which_is": "surface Mo bonded to 10 Mo, and to O of the species", "atoms_like_it_with_itself": 3, "bond_lengths_ang": {"Mo": "2.60 to 3.19", "species O": [2.15]}, "height_over_the_clean_face's_outermost_heavy_atom_ang": 0.1, "binding_energy_eV": {"r²SCAN": 227.99, "RPBE": 227.95, "PBEsol": 227.96}, "shifts": [{"from": "the substrate's own line", "eV": {"r²SCAN": 0.09, "RPBE": 0.05, "PBEsol": 0.06}, "initial-state_part_in_r²SCAN_eV": 0.23, "final-state_part_in_r²SCAN_eV": -0.14}], "in_r²SCAN": {"bader_charge_without_and_with_the_hole_e": [0.26, -0.17], "range_of_the_like_atoms'_initial-state_shifts_from_this_one_eV": [-0.16, 0.06], "correction_for_the_hole's_images_already_included_eV": 0.0}}], "agreement_of_the_functionals": {"shifts_whose_sign_they_agree_on": 7, "shifts_whose_sign_they_disagree_on": 0, "other_shifts_within_0.1_eV_of_zero_in_one_or_more": 2, "their_mean_span": "0.16 eV, or 8% of the shifts' mean size"}, "clean_face's_top_atoms'_binding_energies_in_r²SCAN_eV": ["Mo bonded to 10 Mo, 0.0 Å deep: 227.71", "Mo bonded to 14 Mo, 2.1 Å deep: 228.03"], "structure": {"about": "In Å, with z along the outward normal. The atoms with lines are numbered, and the rest of the species and the slab's nearest atoms follow.", "cell_ang": [[10.891, 0.0, 0.0], [-3.63, 10.268, 0.0], [0.0, 0.0, 21.0]], "atoms": ["Mo1 0.00 0.00 0.00", "Cl2 -3.27 2.28 0.13", "O3 -2.11 -0.51 -0.44", "Cl4 -0.17 0.22 2.28", "Mo5 -1.79 1.24 -1.63", "Mo6 0.87 1.40 -1.85", "Mo7 -4.70 1.34 -1.78", "Mo8 3.60 1.22 -1.70", "O 2.06 0.39 -0.45", "Mo -0.87 -1.41 -1.85", "Mo -3.59 -1.25 -1.70", "Mo 1.84 -1.29 -1.72", "Mo -2.74 3.83 -1.81", "Mo -0.02 3.86 -1.83", "Mo 1.84 2.59 -3.99", "Mo -5.46 -0.01 -3.95", "Mo -5.52 3.87 -1.80", "Mo -0.01 0.00 -3.96", "Mo 2.72 0.01 -3.94", "Mo -3.62 2.56 -3.94", "Mo -2.73 -0.01 -3.91", "Mo 4.66 -1.33 -1.83", "Mo 2.71 3.86 -1.86", "Mo 4.55 2.56 -3.96", "Mo -0.93 2.58 -3.97"]}, "run_times": ["the ground state of a slab in VASP, in PBEsol and then RPBE and then r²SCAN (69 atoms): 2,903 s on 16 vCPUs (AMD EPYC).", "a core hole of a slab in VASP, in PBEsol and then RPBE and then r²SCAN, 8 runs (69 atoms): 2,150 to 3,590 s each on 16 vCPUs (AMD EPYC, Intel Xeon)."]}